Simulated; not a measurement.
{"fragment": "CHC(C)O", "formula": "C3HO", "face": "RuAl(110)", "about": "Part of a network of reactions for the thermal atomic layer deposition of RuAl on itself. The slab was cut from the crystal at rev-vdW-DF2's lattice (a = 2.993 Å), and is 6.3 Å thick, with its lowest 50% of atoms held and Al and Ru outermost. In rev-vdW-DF2 its surface energy is 42% above that of the lowest face that was tried, (100), at chemical potentials midway between those of the film's equilibria with its two neighbouring solids. In rev-vdW-DF2's tests of this slab with Cl, CO and an adatom, a finer k-mesh than the energies' moved an energy of adsorption by up to 0.007 eV (0.4%), a wider cell (where the site was the same) by 0.01 eV (0.6%), and more held layers by 0.05 eV (2.7%), where the percentages are of those energies' mean size. The clean slab has no moment in rev-vdW-DF2, but r²SCAN+rVV10 has a magnetic state that is 1 meV an atom lower, which isn't used.", "method": "Plane-wave PAW DFT. rev-vdW-DF2 made the structures and vibrations, from starts that learned potentials proposed, and r²SCAN+rVV10, optB88-vdW and RPBE are single points on those structures. optB88-vdW is close kin to rev-vdW-DF2, so their agreement shows little, and RPBE has no dispersion, so it binds large fragments too weakly. A star marks what is adsorbed. Each fragment is alone in its cell on a clean face, where a film that grows is crowded and rough. Energies are electronic, with no zero-point energy unless they say so. The slab is Al32Ru32, with its lowest 32 atoms held, in a cell of 1.01 nm² by 22.5 Å, with a dipole correction. Its k-mesh is 2×2 shifted for structures and 3×3 for energies, which are extrapolated from a Gaussian smearing of 0.2 eV. Each energy had a search for lower electronic states. rev-vdW-DF2's also tested for a magnet, and the other methods have spin only where it found one. Free molecules and solids were relaxed in rev-vdW-DF2 too, in cells and meshes of their own, and each method has one cutoff for them and the slab. Atoms count as bonded within 1.22 times the sum of their covalent radii plus 0.1 Å, and hollows of different stacking aren't told apart. Wavenumbers are with the slab held still, so by the reduced mass the stretch of a bond to one of its atoms is too low, by up to about half where that atom is much the lighter.", "search": "The learned potential PET-MAD relaxed 112 starts, which were made by docking it at random sites. It then tried 64 changes to the lowest. Another learned potential relaxed 144 more starts. DFT relaxed 6 of the proposed structures. Its state came from none of those searches' starts, but from a second search or a saddle's descent.", "known_errors": ["Against 9 binding energies of H, O and small molecules on Ru, Rh and Ir, derived from measurements, the mean absolute error was 0.33 eV (29% of the mean size) in rev-vdW-DF2, 0.49 (43%) in r²SCAN+rVV10, 0.33 (29%) in optB88-vdW and 0.29 (25%) in RPBE. In rev-vdW-DF2, all of them were too strong. RPBE's error is mostly that of NH₃ and two alkanes, which it binds too weakly or not at all. In rev-vdW-DF2, 7 differences between them of over 0.2 eV (0.61 on average) were 25% off, and 100% had the right sign. So rev-vdW-DF2 missed our pass mark (0.2 eV and 25%, with differences under 50% off and 85% right in sign). Trends between faces are barely tested. No measured case had a halogen, a precursor or a large ligand, or was on Mo or a compound.", "A random 75 early fragments were searched again, about three times as hard and from another seed. In rev-vdW-DF2 that found a state over 0.1 eV lower (3% of a mean formation energy) in 6 of them, by at most 0.8 eV. The larger ones among them had had about 50 to 65 starts on PET-MAD, where later ones have 112."], "first_starts_that_became_something_else_on_PET-MAD": {"CCHCO*": 5, "CHCCO*": 1, "cyclo[C(O)CCH]*": 1, "CHCC* + O*": 1}, "formation_energy_eV": {"reaction": "3 CH4(g) + H2O(g) → CHC(C)O* + 6.5 H2(g)", "rev-vdW-DF2": 4.29, "r²SCAN+rVV10": 4.63, "optB88-vdW": 4.32, "RPBE": 5.35, "range": "1.06 eV, 23% of their mean size (0.34 eV without RPBE)", "signs": "agree"}, "in_rev-vdW-DF2": {"bonded": "C to 1 Al and 2 Ru (×2); C to 1 Al", "bonds_to_the_slab_Å": {"C1–Ru(s)": [1.95, 1.95], "C1–Al(s)": [2.08], "C2–Al(s)": [2.44], "C3–Al(s)": [2.09], "C3–Ru(s)": [2.16, 2.16]}, "own_bonds_Å": {"C1–C2": 1.54, "C2–C3": 1.57, "C3–H4": 1.1, "C2–O5": 1.21}, "bader_charge_e": -1.48, "bader_charges_e": {"C1": -0.78, "C2": 0.96, "C3": -0.7, "H4": 0.09, "O5": -1.05}, "work_function_eV": {"clean": 4.91, "with_it": 5.47}, "d_band_centre_of_the_bonded_atoms_when_clean_eV": -0.83, "largest_move_of_a_slab_atom_Å": 0.31, "wavenumbers_cm-1": "72 188 299 304 345 455 520 571 635 684 687 787 1047 1641 2935", "poses_and_their_eV_above_it_on_the_structures_mesh": [["C to 1 Al and 2 Ru (×2); C to 1 Al", 0.0], ["C to 1 Al and 2 Ru (×2); C to 1 Al; O to 1 Al and 1 Ru", 0.26], ["C to 1 Al and 2 Ru (×2); C to 1 Al; O to 1 Al and 1 Ru", 0.29], ["C to 1 Al and 2 Ru; C to 1 Ru; C to 2 Ru; O to 2 Al", 0.33], ["C to 1 Al and 2 Ru; C to 1 Al and 1 Ru; C to 2 Ru; O to 1 Al", 0.35], ["C to 1 Al and 2 Ru; C to 1 Al and 1 Ru (×2); O to 1 Al and 1 Ru", 0.43]], "structure_Å": "C1 0.00 0.00 1.18; C2 1.00 -0.70 2.12; C3 2.15 -1.52 1.43; H4 2.74 -1.93 2.27; O5 0.92 -0.65 3.33; Al(s) 1.19 -0.84 -0.30; Ru(s) -1.42 -0.78 0.09; Ru(s) 0.27 1.60 0.09; Ru(s) 3.68 -0.79 0.10; Ru(s) 1.97 -3.20 0.10"}, "run_times": ["a search for a fragment's poses with the learned potential PET-MAD (69 atoms): 529 s on 16 vCPUs (Intel Xeon).", "relaxations with a learned potential, and not DFT (69 atoms): 6 s on one shared H100.", "rev-vdW-DF2 relaxation of a slab, 7 runs (64 to 69 atoms): 22 to 104 s each on 16 vCPUs (AMD EPYC, Intel Xeon).", "rev-vdW-DF2 single point on a slab, with a search for lower electronic states, 3 runs (64 to 69 atoms): 40 to 645 s each on 16 vCPUs (Intel Xeon).", "r²SCAN+rVV10 single point on a slab, with a search for lower electronic states, 2 runs (64 to 69 atoms): 60 to 84 s each on 16 vCPUs (AMD EPYC).", "optB88-vdW single point on a slab, with a search for lower electronic states, 2 runs (64 to 69 atoms): 61 to 136 s each on 16 vCPUs (Intel Xeon).", "RPBE single point on a slab, with a search for lower electronic states, 2 runs (64 to 69 atoms): 20 to 22 s each on 16 vCPUs (AMD EPYC, Intel Xeon).", "rev-vdW-DF2 force constants of an adsorbate by finite differences in the DFT code (69 atoms): 368 s on 16 vCPUs (AMD EPYC)."]}